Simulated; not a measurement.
{"formula": "Co3Ni12Al", "space_group": "P4/mmm", "property": "orbital make-up of the electronic states", "method": {"name": "r²SCAN, with Löwdin's projections of the states", "program": "our DFT code", "known_error": "In our tests on 61 crystals, our DFT code and VASP agreed within 0.05 eV on a centre and 1 point on a share nine times in ten, but another choice of orbitals often changes a share by 10 to 60% of itself, and typically moves a centre by 0.1 eV, or by 0.3 for an early metal's d and 0.7 for a metal's p."}, "notes": ["Our DFT code projects the states on free atoms' orbitals, made orthogonal by Löwdin's method, and our own script averages over energy, so counts and shares are approximate.", "A shell's centre is the mean energy of the middle 80% of its filled states, over all its element's atoms, and its marks are the means around their 10% and 90% points. Its count includes its share of the bonds, so a formally empty shell has one too.", "Energies are from the Fermi level, and states are counted down to −12 eV, or −17 for Al 3p. A shell may have gaps between its marks, so its centre is a mean and needn't be a level. Weight in a distant band can pull a mark far out, and the centre too.", "Densities of states are of both spins, and are converged to about 5%, except beside narrow peaks and in dips. Those at the Fermi level are averaged over about 0.1 eV, so beside a steep edge they take in its tail.", "The rest of the states lies in shells that aren't named, such as most elements' outer s, or in no orbital, as between the atoms. Most metals' empty p shells aren't projected on, so their neighbours' counts and shares take in part of that weight.", "The remaining notes are on the crystal's structure and ground state.", "r²SCAN puts the magnetic metals Cr, Fe and Co too low in energy beside many of their compounds, so one that has been made can seem unstable, most of all where that element is among its competing phases.", "r²SCAN can give a metal moments that are too large, or that the real one lacks, and can choose the wrong order."], "values": {"filled_shells": {"Co 3d": {"electrons_per_atom": 7.7, "centre_eV": -3.09, "lower_mark_eV": -5.1, "upper_mark_eV": -0.8}, "Ni 3d": {"electrons_per_atom": 8.8, "centre_eV": -2.4, "lower_mark_eV": -4.4, "upper_mark_eV": -0.9}, "Al 3p": {"electrons_per_atom": 2.5, "centre_eV": -4.46, "lower_mark_eV": -7.5, "upper_mark_eV": -1.6}}, "states_at_the_fermi_level_per_eV_per_atom": 0.87, "mean_states_per_eV_per_atom_in_ranges_from_the_fermi_level": {"−1.5 to 0 eV": 1.46, "−0.3 to 0 eV": 0.87, "0 to 0.3 eV": 1.03, "0 to 1.5 eV": 0.75}, "shares_at_the_fermi_level_percent": {"Ni 3d": 66, "Co 3d": 24, "Al 3p": 1, "the rest": 9}, "states_at_the_fermi_level_per_eV_per_atom_of_its_element": {"Co 3d": 1.09, "Ni 3d": 0.76, "Al 3p": 0.18}}, "structure": {"cell": {"a": 3.488, "c": 14.093}, "sites": [["Co", "1a", 0, 0, 0], ["Co", "2g", 0, 0, 0.2486], ["Ni", "1c", 0.5, 0.5, 0], ["Ni", "1d", 0.5, 0.5, 0.5], ["Ni", "2h", 0.5, 0.5, 0.249], ["Ni", "4i", 0, 0.5, 0.1243], ["Ni", "4i", 0, 0.5, 0.3724], ["Al", "1b", 0, 0, 0.5]], "relaxed_in": "r²SCAN", "starting_structure": "a calculated one, made by putting other elements into a structure from the Materials Project or the Crystallography Open Database and relaxing it with the learned potential PET-OMat"}, "ground_state": {"method": "r²SCAN", "program": "our DFT code", "energy_above_hull_meV_per_atom": 23, "magnetic_order": "ferromagnetic"}, "notes_on_the_results": {"notes": ["Within 1.5 eV of the Fermi level the density of states, per eV and atom and averaged over about 0.1 eV, is highest (2.81) at −1.45 eV. Within 1.5 eV of the Fermi level it is lowest (0.29) at the upper end of that range."]}, "run_times": {"this_property": ["Our DFT code, r²SCAN single point with density of states (16 atoms, 300 k-points, 1,805-point k-mesh for the density of states, spin-polarised): 86 s on 16 vCPUs (AMD EPYC)."]}}